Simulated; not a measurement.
{"formula": "K3LaAc2Te6", "space_group": "C2/m", "property": "electric field gradients and quadrupole couplings", "method": {"name": "r²SCAN+rVV10", "program": "dft", "known_error": "In our tests on 74 crystals, 83 quadrupole couplings of various elements lay typically 10% from the measured ones, and within 25% four times in five, though small ones can be far off."}, "notes": ["The gradients are for atoms at rest. Vzz is the tensor's principal value of largest size. A coupling is the size of eQVzz/h, for the isotope's tabulated quadrupole moment Q (Stone, IAEA, INDC(NDS)-0833, 2021). A site's number counts its element's sites in the structure's order.", "Spin–orbit coupling is left out, which can move the gradients at and beside Te. In our tests it moved some heavy elements' by next to nothing, and Bi's in Bi₂Se₃ by over half.", "We haven't compared a gradient at Ac with measurement, so the known error doesn't cover it.", "The remaining notes are on the crystal's structure and ground state.", "The gap in r²SCAN+rVV10 is typically 20 to 30% too narrow, by our tests.", "With spin–orbit coupling a gap in r²SCAN+rVV10 is usually too narrow, so it needn't be nearer the real one than the gap without."], "caution": "Some of these results are doubtful; see the notes after them.", "structure": {"cell": {"a": 21.26, "b": 4.776, "c": 9.795, "beta": 105.31}, "sites": [["K", "2a", 0, 0, 0], ["K", "4i", 0.3325, 0, 0.6658], ["La", "2c", 0, 0, 0.5], ["Ac", "4i", 0.3345, 0, 0.1683], ["Te", "4i", 0.1587, 0, 0.5921], ["Te", "4i", 0.1715, 0, 0.0721], ["Te", "4i", 0.4964, 0, 0.2711]], "relaxed_in": "r²SCAN+rVV10", "starting_structure": "a calculated one from the Alexandria database"}, "values": {"sites": {"K1": {"Vzz_1e21_V_per_m2": -0.47, "asymmetry": 0.73, "isotope": "39K", "quadrupole_coupling_size_MHz": 0.691, "highest_NQR_line_MHz": 0.375}, "K2": {"Vzz_1e21_V_per_m2": -0.47, "asymmetry": 0.44, "isotope": "39K", "quadrupole_coupling_size_MHz": 0.687, "highest_NQR_line_MHz": 0.354}, "La": {"Vzz_1e21_V_per_m2": 1.84, "asymmetry": 0.17, "Vzz_axis": "at 72° to its shortest bond (to Te)", "isotope": "139La", "quadrupole_coupling_size_MHz": 9.18, "highest_NQR_line_MHz": 1.96}, "Ac": {"Vzz_1e21_V_per_m2": 4.43, "asymmetry": 0.2}, "Te1": {"Vzz_1e21_V_per_m2": 1.42, "asymmetry": 0.75}, "Te2": {"Vzz_1e21_V_per_m2": -0.49, "asymmetry": 0.94}, "Te3": {"Vzz_1e21_V_per_m2": -1.84, "asymmetry": 0.57}}}, "ground_state": {"method": "r²SCAN+rVV10", "program": "dft", "energy_above_hull_meV_per_atom": 2, "magnetic_order": "none"}, "notes_on_the_results": {"notes": ["Where the asymmetry is near 1, Vzz's sign and axis say little."]}, "run_times": {"this_property": ["r²SCAN+rVV10 single point with electric field gradients (12 atoms, 96 k-points): 12 s on 16 vCPUs (AMD EPYC)."]}}